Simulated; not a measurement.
{"formula": "KCu2NbSe4", "space_group": "Ama2", "property": "large polarons", "method": {"name": "r²SCAN+rVV10, by Fröhlich's model and Feynman's solution of it, from the band masses, the Born charges and the vibrations at Γ, with the response to a field in r²SCAN", "program": "dft", "known_error": "In our tests on six simple semiconductors and halides, the electrons' coupling lay within 20% of the value that follows from measurements in five (listed by Devreese, arXiv:cond-mat/0004497) and was half of it in CuCl (whose measured phonon we took from memory), and holes, edges of d or f bands and compounds of Pb, Bi or Po weren't tested."}, "notes": ["Spin–orbit coupling is left out. Where an edge is made of the levels of Se, other than s levels, it can change that carrier's mass severalfold, and the other values change with the mass.", "Masses are in electron masses, at the polar phonons' energy from each band edge, and α is the Fröhlich coupling. The model leaves out short-range forces, which can trap a carrier whatever its α.", "Here k is in the reciprocal vectors of the cell that is given.", "The remaining notes are on the crystal's structure and ground state.", "r²SCAN+rVV10 puts Cu's and Ag's filled d levels too high, so such a compound's gap is typically 0.6 to 1.1 eV too narrow, and can close."], "caution": "Some of these results are doubtful; see the notes after them.", "values": {"electron_frohlich_coupling": null, "electron_polaron_binding_meV": null, "electron_polaron_mass_m_e": null, "hole_frohlich_coupling": null, "hole_polaron_binding_meV": null, "hole_polaron_mass_m_e": null, "mean_longitudinal_polar_phonon_meV": null}, "structure": {"cell": {"a": 7.62, "b": 18.814, "c": 5.639}, "sites": [["K", "4b", 0.25, 0.1822, 0], ["Cu", "4a", 0, 0, 0.2634], ["Cu", "4b", 0.25, 0.3929, 0.2453], ["Nb", "4b", 0.25, 0.3895, 0.7454], ["Se", "4b", 0.25, 0.2868, 0.4904], ["Se", "4b", 0.25, 0.4972, 0.4972], ["Se", "8c", 0.0089, 0.1076, 0.4964]], "relaxed_in": "r²SCAN+rVV10", "starting_structure": "a measured one from the Crystallography Open Database"}, "ground_state": {"method": "r²SCAN+rVV10", "program": "dft", "energy_above_hull_meV_per_atom": 0, "magnetic_order": "none"}, "notes_on_the_results": {"notes": ["A polar vibration is so soft that the coupling depends on small errors in the forces. The lowest polar one lies at 35 cm⁻¹, and its kinetic energy is 66% Se, 17% K and 17% Cu. Adding (2.5 meV)² to the square of each vibration's energy changes the coupling by more than our limit of 8%.", "ε∞ is 5.93 and ε₀ is 10.3, and 1/ε∞ − 1/ε₀, as a mean over directions, is 0.0694. The longitudinal polar modes that screen most lie between 6 and 39 meV. One mean stands for them only roughly. Of all this, only ε∞ counts as a value.", "Electrons, at a point near k = (0, 0, 0.44): the conductivity mass is 1.4, and α uses ⟨√m⟩² = 1.6. Summed over the polar modes, α is 3.02, and with a mean phonon of 12 meV the length √(ħ/2mω) is 14.2 Å. The polaron is bound by 36.9 meV, and its mass is 3.5. With the band's anisotropy, the coupling is taken to add to the polaron's mass as α = 3.99 would in a round band. By direction and band, the masses run from about 0.72 to 5.0 or more, so one mass stands for them only roughly. None of these numbers for the electrons counts as a value, since they rest on that soft vibration, and since in r²SCAN+rVV10 another valley at a point near k = (0.46, 0.98, 0), or a flat stretch of the band, lies within 0.05 eV of their edge, and the model leaves that out.", "Holes, at the zone-boundary point k = (0, 1, 0): the conductivity mass is 1.0, and α uses ⟨√m⟩² = 1.1. Summed over the polar modes, α is 2.50, and with a mean phonon of 12 meV the length √(ħ/2mω) is 17.2 Å. The polaron is bound by 30.0 meV, and its mass is 1.9. With the band's anisotropy, the coupling is taken to add to the polaron's mass as α = 3.12 would in a round band. By direction and band, the masses run from about 0.55 to 1.8 or more, so one mass stands for them only roughly. None of these numbers for the holes counts as a value, since they rest on that soft vibration, and since in r²SCAN+rVV10 another valley at the zone-boundary point k = (0, 0.5, 0.5), or a flat stretch of the band, lies within 0.05 eV of their edge, and the model leaves that out."]}, "run_times": {"this_property": ["r²SCAN+rVV10 finite-difference Γ-point phonons with their ground state (16 atoms, 48 k-points): 12 s on one H100 GPU.", "r²SCAN DFPT permittivity and Born charges with their ground state (16 atoms, 48 k-points, further k-points of its own for the field's response): 5 s on one H100 GPU.", "r²SCAN+rVV10 single point with band energies, 4 runs (16 atoms, 24 k-points): from 10 s (bands at 28 k-points) to 58 s (bands at 106 k-points) on 16 vCPUs, summing to 1.9 min.", "r²SCAN+rVV10 single point with band energies, 4 runs (16 atoms, 24 k-points): from 19 s (bands at 1 k-point) to 43 s (bands at 17 k-points) on 4 vCPUs (Intel Xeon), summing to 2.1 min.", "Together these used 39 vCPU-minutes and 17 s of an H100."]}}